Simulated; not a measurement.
{"formula": "Rb2ScInBr6", "space_group": "R-3", "property": "band gap", "method": {"name": "HSE06, without phonons or spin–orbit coupling, but for the values that name the coupling", "program": "dft", "known_error": "In our tests on 31 oxides and halides of Zn, Cd, Ga, In, Ge, Sn or Sb, HSE06's gap was nearly always narrower than the measured one, by 0.55 eV on average."}, "notes": ["Coordinates of k are in the reciprocal axes of the conventional cell."], "values": {"band_gap_eV": 3.16, "gap_type": "indirect, but nearly direct", "valence_top_at": "zone-boundary point k = (0.5, 0, 0.5)", "conduction_bottom_at": "zone-boundary point k = (0, 0, 1.5)", "least_direct_gap_eV": 3.17, "least_direct_gap_at": "zone-boundary point k = (0.5, 0, 0.5)", "band_gap_with_spin_orbit_eV": 3.14}, "structure": {"cell": {"a": 8.236, "c": 17.968}, "sites": [["Rb", "6c", 0, 0, 0.2485], ["Sc", "3a", 0, 0, 0], ["In", "3b", 0, 0, 0.5], ["Br", "18f", 0.0449, 0.4363, 0.7508]], "relaxed_in": "r²SCAN+rVV10", "starting_structure": "a calculated one from the Alexandria database"}, "ground_state": {"method": "r²SCAN+rVV10", "program": "dft", "energy_above_hull_meV_per_atom": 36, "band_gap_eV": 2.4, "magnetic_order": "none"}, "notes_on_the_results": {"notes": ["The gap with spin–orbit coupling is HSE06's, less the 0.02 eV that the coupling takes from the gap in r²SCAN on this structure."]}, "run_times": {"this_property": ["HSE06 single point with band energies (10 atoms, 3×3×3 k-mesh, bands at 4 k-points): 16 s on 16 vCPUs (Intel Xeon).", "r²SCAN single point, 2 runs (10 atoms): 7 s (3×3×3 k-mesh) and 19 s (5×5×5 k-mesh) on 4 vCPUs (Intel Xeon).", "r²SCAN single point with band energies, 2 runs (10 atoms, 3×3×3 k-mesh): 9 s (bands at 27 k-points) and 28 s (bands at 48 k-points) on 4 vCPUs (Intel Xeon).", "r²SCAN+SOC single point with band energies (10 atoms, 3×3×3 k-mesh, with a search for the band edges over many further k-points): 8 s on 16 vCPUs (Intel Xeon).", "Together these used 11 vCPU-minutes.", "Of these, the runs added for a study of the band edges with spin–orbit coupling (methods run: r²SCAN, r²SCAN+SOC) used 6.3 vCPU-minutes.", "A calculation may also rest on runs that weren't added for it."]}}